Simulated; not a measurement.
{"formula": "Ag2BiSbTe4", "space_group": "P2/m", "property": "orbital make-up of the electronic states", "method": {"name": "r²SCAN+rVV10, with Löwdin's projections of the states", "program": "our DFT code", "known_error": "In our tests on 61 crystals, our DFT code and VASP agreed within 0.05 eV on a centre and 1 point on a share nine times in ten, but another choice of orbitals often changes a share by 10 to 60% of itself, and typically moves a centre by 0.1 eV, or by 0.3 for an early metal's d and 0.7 for a metal's p."}, "notes": ["Our DFT code projects the states on free atoms' orbitals, made orthogonal by Löwdin's method, and our own script averages over energy, so counts and shares are approximate.", "A shell's centre is the mean energy of the middle 80% of its filled states, over all its element's atoms, and its marks are the means around their 10% and 90% points. Its count includes its share of the bonds, so a formally empty shell has one too.", "Energies are from the Fermi level, and states are counted down to −12 eV, or −17 for Bi 6s, Bi 6p, Sb 5s, Sb 5p, Te 5s and Te 5p. A shell may have gaps between its marks, so its centre is a mean and needn't be a level. Weight in a distant band can pull a mark far out, and the centre too.", "Densities of states are of both spins, and are converged to about 5%, except beside narrow peaks and in dips. Those at the Fermi level are averaged over about 0.1 eV, so beside a steep edge they take in its tail.", "The rest of the states lies in shells that aren't named, such as most elements' outer s, or in no orbital, as between the atoms. Most metals' empty p shells aren't projected on, so their neighbours' counts and shares take in part of that weight.", "These states are calculated without spin–orbit coupling, which would split Bi 6p, Sb 5p and Te 5p.", "The remaining notes are on the crystal's structure and ground state.", "r²SCAN+rVV10 puts Cu's and Ag's filled d levels too high, so such a compound's gap is typically 0.6 to 1.1 eV too narrow, and can close."], "values": {"filled_shells": {"Ag 4d": {"electrons_per_atom": 9.9, "centre_eV": -4.35, "lower_mark_eV": -5.0, "upper_mark_eV": -3.1}, "Bi 6s": {"electrons_per_atom": 2.0, "centre_eV": -11.13, "lower_mark_eV": -13.3, "upper_mark_eV": -4.9}, "Bi 6p": {"electrons_per_atom": 2.6, "centre_eV": null, "lower_mark_eV": null, "upper_mark_eV": -1.6}, "Sb 5s": {"electrons_per_atom": 1.9, "centre_eV": -9.05, "lower_mark_eV": -12.4, "upper_mark_eV": -2.3}, "Sb 5p": {"electrons_per_atom": 2.7, "centre_eV": null, "lower_mark_eV": null, "upper_mark_eV": -1.7}, "Te 5s": {"electrons_per_atom": 1.9, "centre_eV": -11.37, "lower_mark_eV": -12.7, "upper_mark_eV": -7.1}, "Te 5p": {"electrons_per_atom": 4.5, "centre_eV": -2.97, "lower_mark_eV": -5.6, "upper_mark_eV": -0.8}}, "states_at_the_fermi_level_per_eV_per_atom": 0.13, "mean_states_per_eV_per_atom_in_ranges_from_the_fermi_level": {"−1.5 to 0 eV": 0.5, "−0.3 to 0 eV": 0.22, "0 to 0.3 eV": 0.076, "0 to 1.5 eV": 0.35}, "shares_at_the_fermi_level_percent": {"Te 5p": 54, "Sb 5p": 11, "Ag 4d": 7, "Bi 6p": 6, "Sb 5s": 6, "Te 5s": 2, "Bi 6s": 2, "the rest": 12}, "states_at_the_fermi_level_per_eV_per_atom_of_its_element": {"Ag 4d": 0.035, "Bi 6s": 0.016, "Bi 6p": 0.062, "Sb 5s": 0.059, "Sb 5p": 0.12, "Te 5s": 0.005, "Te 5p": 0.14}}, "structure": {"cell": {"a": 7.376, "b": 4.357, "c": 7.538, "beta": 109.93}, "sites": [["Ag", "1a", 0, 0, 0], ["Ag", "1f", 0, 0.5, 0.5], ["Bi", "1e", 0.5, 0.5, 0], ["Sb", "1g", 0.5, 0, 0.5], ["Te", "2m", 0.2339, 0, 0.7407], ["Te", "2n", 0.2363, 0.5, 0.2494]], "relaxed_in": "r²SCAN+rVV10", "starting_structure": "a calculated one from the Alexandria database"}, "ground_state": {"method": "r²SCAN+rVV10", "program": "our DFT code", "energy_above_hull_meV_per_atom": 16, "magnetic_order": "none"}, "notes_on_the_results": {"notes": ["Part of Bi 6p lies far down, among the s bands, which pull its lower mark down to −9.6 eV, and can pull its centre too, which comes out at −3.93 eV, so neither is given as a value.", "Part of Sb 5p lies far down, among the s bands, which pull its lower mark down to −9.2 eV, and can pull its centre too, which comes out at −3.92 eV, so neither is given as a value.", "Within 1.5 eV of the Fermi level the density of states, per eV and atom and averaged over about 0.1 eV, is highest (0.69) at −1.40 eV. Within 1.5 eV of the Fermi level it is lowest (0.069) at +0.10 eV."]}, "run_times": {"this_property": ["Our DFT code, r²SCAN+rVV10 single point with density of states (8 atoms, 200 k-points, 1,500-point k-mesh for the density of states): 33 s on 16 vCPUs (AMD EPYC)."]}}